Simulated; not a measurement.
{"formula": "PbSn3Te4", "space_group": "Pm-3m", "property": "core-level shift in X-ray photoemission", "of": {"line": "Pb 4f", "reference": "lead, in space group 225"}, "method": {"name": "r²SCAN without spin–orbit coupling, with a core electron taken out of one atom in a supercell of 32 atoms, and the valence electrons relaxed (ΔSCF). Our own script subtracts the reference crystal's result", "program": "VASP 6.6.1, with our DFT code and pydefect 0.10.1 for a charged supercell's images", "known_error": "In our tests on 31 lines of mostly covalent crystals with a gap and no oxygen or halogen, it missed the measured shifts by 0.3 eV on average, usually too high, and by about 0.9 in diamond, AlN and ZnS, while in ionic oxides most shifts were about 1 eV too high."}, "notes": ["The hole leaves the supercell charged. The screening part includes a correction of +0.05 eV for its periodic images, with the electrons' permittivity of 44.6 that our DFT code gives in r²SCAN.", "Counted from the valence band's top, as the known error's measurements of such crystals are too, a shift tells as much of that top as of the atom's charge. Counted from the Fermi level, as most spectra are, the line would lie higher by up to that top's real distance from the conduction band. The top is r²SCAN's, whose error differs between kinds of state, so a small shift between two crystals with unlike tops may be the functional's.", "If the valence band's top is mainly of the p states of Te, spin–orbit coupling would raise it, and the shift with it, by tenths of an eV.", "A positive shift is a higher binding energy than the reference's. The initial-state part is from the level's depth in the ground state, and the screening part is positive where the hole is screened less well than in the reference. Satellites, vibrations and surfaces are left out.", "The level's depth is from the crystal's own cell, and the screening part from two runs of the supercell with the same settings, with the hole and without. There the hole's atom is a species of its own, and the others may have softer PAW files.", "The reference was calculated at its measured structure.", "The remaining notes are on the crystal's structure and ground state.", "Without spin–orbit coupling, the gap in r²SCAN+rVV10 of a compound of Pb, Bi or Po can be far wider than the real one, as it is in PbTe and Bi₂Te₃."], "caution": "Some of these results are doubtful; see the notes after them.", "values": {"binding_energy_from_the_valence_band_top_eV": 137.73, "binding_energy_shift_eV": 0.83, "initial_state_part_eV": 0.42, "screening_part_eV": 0.41, "counted_from": "the valence band's top", "reference_counted_from": "the Fermi level"}, "structure": {"cell": {"a": 6.375}, "sites": [["Pb", "1a", 0, 0, 0], ["Sn", "3c", 0, 0.5, 0.5], ["Te", "1b", 0.5, 0.5, 0.5], ["Te", "3d", 0.5, 0, 0]], "relaxed_in": "r²SCAN+rVV10", "starting_structure": "an ordered model of a disordered alloy, made by putting other elements into a structure from the Materials Project or the Crystallography Open Database and relaxing it with the learned potential PET-OMat"}, "ground_state": {"method": "r²SCAN+rVV10", "program": "our DFT code", "energy_above_hull_meV_per_atom": 5, "magnetic_order": "none"}, "notes_on_the_results": {"notes": ["In r²SCAN, whose gaps are usually too narrow, the hole pulls an empty level down to the valence band, and 0.2 electrons fall into it. That makes the energy less sure than usual. If a real hole does so too, its line has satellites, and this is the energy of its best screened part."]}, "run_times": {"this_property": ["Our DFT code, r²SCAN DFPT permittivity and Born charges with their ground state (8 atoms, 128 k-points, 686-point k-mesh for the density and further k-points of its own for the field's response): 44 s on 16 vCPUs (AMD EPYC).", "pydefect, image-charge correction: 2 s on 4 vCPUs (AMD EPYC).", "Its runs, timed or not, include those on its reference."]}}